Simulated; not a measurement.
{"formula": "HfMnIrAl", "space_group": "I-4m2", "property": "a calculation that gave no result", "of": {"calculation": "magnetocrystalline anisotropy", "settings": {"functional": "r2SCAN", "self-consistent": false}}, "method": {"name": "magnetocrystalline anisotropy, for the crystal as relaxed in r²SCAN", "program": "dft"}, "notes": ["The remaining notes are on the crystal's structure and ground state.", "r²SCAN can choose the wrong magnetic order, or give one to a crystal that really has none."], "caution": "The crystal's structure or ground state is in some doubt; see the notes after the results.", "structure": {"cell": {"a": 4.553, "c": 6.09}, "sites": [["Hf", "2a", 0, 0, 0], ["Mn", "2c", 0, 0.5, 0.25], ["Ir", "2d", 0, 0.5, 0.75], ["Al", "2b", 0, 0, 0.5]], "relaxed_in": "r²SCAN", "starting_structure": "a calculated one from the Open Quantum Materials Database"}, "ground_state": {"method": "r²SCAN", "program": "dft", "energy_above_hull_meV_per_atom": 46, "magnetic_order": "antiferromagnetic"}, "notes_on_the_results": {"notes": ["The anisotropy is not settled, since the spins' response to spin–orbit coupling comes out unstable. An unstable response may be the method's fault, or the calculated collinear order may be no minimum.", "The remaining notes are on the crystal's structure and ground state.", "The crystal's relaxation began in space group F-43m with 4 atoms in the primitive cell, and didn't keep that symmetry.", "Calculated moments can open a gap as narrow as this crystal's in one that is really a metal, as r²SCAN's do in TaSe₂, though a real gap may also be wider."]}, "run_times": {"this_calculation": ["r²SCAN single point with force-theorem magnetic anisotropy, stopped by an error, 3 runs (16 atoms, 75 k-points, spin-polarised): 29 to 44 s each on 16 vCPUs (AMD EPYC), summing to 1.8 min."]}}